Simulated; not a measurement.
{"material": "HfO2 with Al on 3.12% of the cation sites and F on 1.56% of the anion sites, stress-free", "series": ["Fluorite oxides with 1 Al on cation sites and 1 F on anion sites, in a cell of 32 formula units, stress-free: the host changes", "HfO2 with 1 X on cation sites and 1 F on anion sites, in a cell of 32 formula units, stress-free: the element X changes", "HfO2 with 1 Al on cation sites and 1 X on anion sites, in a cell of 32 formula units, stress-free: the element X changes", "HfO2 with n Al on cation sites and n F on anion sites, in a cell of 32 formula units, stress-free: the number n changes"], "method": "Plane-wave PAW DFT in our DFT code, with static nuclei, in a neutral periodic cell of 32 formula units, Hf31AlO63F. Structures were searched with the learned potential PET-MAD, which also proposed the steps, and relaxed on r²SCAN+rVV10's forces at the k-point (¼, ¼, ¼). Values in r²SCAN, PBEsol and LDA are each relaxed again in that functional, on its own lattice, and HSE06's are single points on the r²SCAN+rVV10 structures. Energies, gaps and charges are taken on four k-points that include Γ, after a search for lower electronic states, which also tries spin in the main method, and in the others if the gap is narrow. A gap is between the last filled and the first empty level there, a defect's included. The smooth cutoff is centred at 570 eV, or 510 eV in HSE06. The cell's edges are free and its angles held. The polar phase's long axis is a, its polar and spacer layers alternate along b, and its polar axis is c. Space groups are those of the pure oxides. The starting state was tested for a plateau by relaxing its atoms further, towards 0.001 eV/Å, and then its cell if they moved, and any fall of over 0.5 meV per formula unit was kept. The reversed states and any minimum on a route weren't tested so. The cations are in one fixed quasi-random arrangement. Coordinations are Hoppe's effective ones, with their weighted bond lengths. The dopants' and vacancies' sites aren't searched again in the reversed state, so it can differ in energy. Uniform reversal is a climbing elastic band on which the rows of anions along c are held in step, as is the ions' net shift along a and b. The atoms are otherwise free. A barrier is its top over the starting state. That top wasn't tested for a second unstable direction, so a lower way may lie beside it. The polarisation is half the charge that a reversal moves along c, by Berry phases. Those phases, and the images' and the reversed state's energies, are at (¼, ¼, ¼). The steepest slope is the field along c at which the band's own path would run downhill throughout. Nothing is relaxed in a field, so it only estimates the intrinsic coercive field. Real films switch by nuclei and moving walls, at lower fields. The free path holds no atoms, and its barrier depends on the cell's size. It was searched with PET-MAD, on which its way between the saddles rests. The other methods have only the saddle that is highest in the main one.", "known_errors": ["The checks against measurements give mean differences, for r²SCAN+rVV10 unless another method is named. Our marks were set beforehand. A value's is in brackets, and changes between compositions or stresses have to be within 50% of their size, with 80% going the right way.", "The polarisation by the tetragonal route, against spontaneous ones inferred from Y-doped HfO2 films: 12% off on 3 values (mark 20%). This met our marks.", "That polarisation, against √3 times the remanent one of (111) HfO2 films with Ce, Y or Zr: 2.1 times as large on 5 values (mark 20%); the changes are 46% off; 2 of 2 go the right way. This missed our marks. A remanent value counts only the part of a film that is polar and switches.", "The steepest slope of a uniform reversal's energy against its polarisation, on the route where it's least, against the coercive fields along c of (111) HfO2 films with Ce, Y or Zr: 7.7 times as large on 5 values (mark 50%). This missed our marks. Films switch by nuclei and moving walls.", "Barriers have no measured values. Other dopants weren't checked, nor the effects of vacancies or strain.", "VASP's r²SCAN+rVV10 differs by 4% on 22 barriers (of 74 meV per formula unit on average).", "In undoped crystals, on 24 barriers (of 106 meV per formula unit on average), the differences from the RPA are 5% for r²SCAN+rVV10, 7% for r²SCAN, 5% for PBEsol, 9% for LDA and 12% for HSE06.", "The free path is searched twice, the second time harder, and the lower sound one is kept. ", "Our DFT code warns that the Berry phases' mesh is coarse, but 2×2×4 k-points changed 15 polarisations by 0.3% at most.", "Another quasi-random arrangement of the dopants changed 48 uniform barriers by 11% on average, and 37 meV per formula unit at most."], "starting_state": {"r²SCAN+rVV10": {"a_b_c_A": [5.235, 5.007, 5.041], "volume_per_cation_site_A3": 33.03, "by_element": {"Al": {"coordination": 5.9, "bond_A": 1.948, "bader_charge_e": 2.6}, "Hf": {"coordination": 6.7, "bond_A": 2.128, "bader_charge_e": 2.73}, "O": {"coordination": 3.4, "bond_A": 2.12, "bader_charge_e": -1.37}, "F": {"coordination": 2.1, "bond_A": 2.115, "bader_charge_e": -0.87}}, "mean_anion_shifts_from_fluorite_A": {"tetragonal_along_a": 0.362, "polar_along_c": 0.271, "antipolar_along_c": 0.285}}, "gap_eV": {"r²SCAN+rVV10": 4.96, "HSE06": 6.13}}, "uniform_reversal": {"by the tetragonal structure": {"motion": "The threefold oxygens go back through their fluorite sites, and the same layers end polar.", "barrier_meV_per_formula_unit": {"r²SCAN+rVV10": 75.6, "r²SCAN": 72.3, "PBEsol": 71.9, "LDA": 74.0, "HSE06": 68.3}, "polarisation_uC_per_cm2": {"r²SCAN+rVV10": 50.7, "r²SCAN": 48.3, "PBEsol": 51.3, "LDA": 54.7}, "steepest_slope_as_a_field_there_and_back_MV_per_cm": {"r²SCAN+rVV10": [20.8, 19.8], "r²SCAN": [19.8, 18.9], "PBEsol": [19.5, 18.9], "LDA": [21.1, 20.6]}, "reversed_state's_energy_meV_per_formula_unit": {"r²SCAN+rVV10": 9.2, "r²SCAN": 9.9, "PBEsol": 8.2, "LDA": 7.1}, "r²SCAN+rVV10": {"tetragonal_minimum": "a distorted one, in which only 45% of the Hf and Zr that could have eight bonds keep them", "anions'_mean_travel_against_the_cations_A": 0.548, "effective_charge_of_an_anion_over_that_travel_e": -1.91, "images": {"charge_switched_uC_per_cm2": [0.0, 6.3, 13.3, 21.5, 30.5, 41.9, 51.3, 60.8, 72.9, 79.3, 86.3, 93.5, 101.4], "energy_meV_per_formula_unit": [0.0, 13.4, 42.5, 65.3, 73.1, 64.5, 55.9, 66.1, 75.7, 70.5, 50.3, 22.0, 9.2], "largest_force_left_eV_per_A": 0.03}}, "top": {"r²SCAN+rVV10": {"a_b_c_A": [5.217, 5.048, 5.054], "volume_per_cation_site_A3": 33.28, "by_element": {"Al": {"coordination": 4.1, "bond_A": 1.827, "bader_charge_e": 2.6}, "Hf": {"coordination": 6.3, "bond_A": 2.118, "bader_charge_e": 2.73}, "O": {"coordination": 3.1, "bond_A": 2.107, "bader_charge_e": -1.37}, "F": {"coordination": 1.7, "bond_A": 2.006, "bader_charge_e": -0.88}}, "mean_anion_shifts_from_fluorite_A": {"tetragonal_along_a": 0.323, "polar_along_c": -0.116, "antipolar_along_c": -0.089}}, "gap_eV": {"r²SCAN+rVV10": 5.11, "HSE06": 6.3}}}, "with the layers changing roles": {"motion": "The spacer layers turn polar as the polar ones turn into spacers. Halfway is the Pbcn structure, or the tetragonal one where the antipolar shift vanishes.", "barrier_meV_per_formula_unit": {"r²SCAN+rVV10": 77.6, "r²SCAN": 53.1, "PBEsol": 76.5, "HSE06": 38.3}, "HSE06_along_the_band": {"about": "The r²SCAN+rVV10 top is image 9, where the start is 0. HSE06 was run on each inner image whose r²SCAN+rVV10 energy over the start is positive and exceeds 80% of HSE06's at that top, and its highest counts as its top. Its own path wasn't relaxed.", "energy_by_image_meV_per_formula_unit": {"2": 26.5, "3": 37.4, "4": 34.0, "5": 7.5, "6": -11.6, "8": 24.9, "9": 38.3, "10": 37.5}}, "polarisation_uC_per_cm2": {"r²SCAN+rVV10": 50.2, "r²SCAN": 47.9, "PBEsol": 50.6, "LDA": 53.5}, "steepest_slope_as_a_field_there_and_back_MV_per_cm": {"r²SCAN+rVV10": [15.1, 13.1], "r²SCAN": [16.0, 17.7], "PBEsol": [14.7, 12.7], "LDA": [20.3, 17.8]}, "reversed_state's_energy_meV_per_formula_unit": {"r²SCAN+rVV10": 14.6, "r²SCAN": 14.0, "PBEsol": 14.7, "LDA": 15.5}, "antipolar_shift_near_halfway_A": {"r²SCAN+rVV10": 0.4, "r²SCAN": 0.4, "PBEsol": 0.39, "LDA": 0.38}, "r²SCAN+rVV10": {"anions'_mean_travel_against_the_cations_A": 0.538, "effective_charge_of_an_anion_over_that_travel_e": -1.93, "images": {"charge_switched_uC_per_cm2": [0.0, 10.1, 20.7, 29.5, 36.1, 45.2, 50.0, 54.6, 59.9, 65.7, 78.2, 90.1, 100.5], "energy_meV_per_formula_unit": [0.0, 14.9, 46.8, 68.9, 75.0, 62.8, 53.1, 61.0, 73.0, 77.7, 60.2, 28.6, 14.6], "largest_force_left_eV_per_A": 0.04}}, "top": {"r²SCAN+rVV10": {"a_b_c_A": [5.493, 4.982, 5.104], "volume_per_cation_site_A3": 34.92, "by_element": {"Al": {"coordination": 5.7, "bond_A": 1.923, "bader_charge_e": 2.61}, "Hf": {"coordination": 5.8, "bond_A": 2.084, "bader_charge_e": 2.74}, "O": {"coordination": 2.9, "bond_A": 2.077, "bader_charge_e": -1.38}, "F": {"coordination": 2.6, "bond_A": 2.158, "bader_charge_e": -0.86}}, "mean_anion_shifts_from_fluorite_A": {"tetragonal_along_a": 0.482, "polar_along_c": -0.091, "antipolar_along_c": 0.311}}, "gap_eV": {"r²SCAN+rVV10": 5.55, "HSE06": 6.73}}}, "across the cation planes": {"motion": "The threefold oxygens go on through a plane of cations, by the Pbcm structure. That moves charge the opposite way to the other two routes.", "barrier_meV_per_formula_unit": {"r²SCAN+rVV10": 159.1, "r²SCAN": 173.8, "PBEsol": 160.9, "LDA": 155.9, "HSE06": 190.8}, "polarisation_uC_per_cm2": {"r²SCAN+rVV10": 69.8, "r²SCAN": 71.3, "PBEsol": 69.5, "LDA": 68.9}, "steepest_slope_as_a_field_there_and_back_MV_per_cm": {"r²SCAN+rVV10": [15.3, 15.3], "r²SCAN": [16.2, 16.2], "PBEsol": [15.7, 15.7], "LDA": [15.8, 15.8]}, "reversed_state's_energy_meV_per_formula_unit": {"r²SCAN+rVV10": 0.0, "r²SCAN": 0.0, "PBEsol": 0.1, "LDA": 0.1}, "r²SCAN+rVV10": {"anions'_mean_travel_against_the_cations_A": 0.717, "effective_charge_of_an_anion_over_that_travel_e": -2.01, "images": {"charge_switched_uC_per_cm2": [0.0, 8.5, 20.1, 35.2, 52.3, 69.8, 87.4, 104.4, 119.6, 131.1, 139.7], "energy_meV_per_formula_unit": [0.0, 12.2, 46.7, 93.7, 139.9, 159.1, 140.0, 93.8, 46.8, 12.4, 0.0], "largest_force_left_eV_per_A": 0.04}}, "top": {"r²SCAN+rVV10": {"a_b_c_A": [5.245, 4.962, 4.944], "volume_per_cation_site_A3": 32.17, "by_element": {"Al": {"coordination": 6.0, "bond_A": 1.95, "bader_charge_e": 2.61}, "Hf": {"coordination": 6.1, "bond_A": 2.112, "bader_charge_e": 2.72}, "O": {"coordination": 3.1, "bond_A": 2.094, "bader_charge_e": -1.37}, "F": {"coordination": 1.7, "bond_A": 2.022, "bader_charge_e": -0.87}}, "mean_anion_shifts_from_fluorite_A": {"tetragonal_along_a": 0.364, "polar_along_c": 0.618, "antipolar_along_c": 0.618}}, "gap_eV": {"r²SCAN+rVV10": 4.87, "HSE06": 5.88}}}}, "easiest_uniform_route": {"r²SCAN+rVV10": "by the tetragonal structure or with the layers changing roles (within 2 meV)", "r²SCAN": "with the layers changing roles", "PBEsol": "by the tetragonal structure", "LDA": "by the tetragonal structure", "HSE06": "with the layers changing roles"}, "lowest_free_path_found": {"search": "PET-MAD relaxed 14 paths, towards 3 reversed states. The one that was kept, by its r²SCAN+rVV10 top, began as the route across the cation planes, taken by single rows of oxygen. It has 7 high summits in PET-MAD, of which r²SCAN+rVV10 refined 1.", "barrier_meV_per_formula_unit": {"r²SCAN+rVV10": 64.1, "PBEsol": 62.2, "LDA": 61.0}, "r²SCAN+rVV10": {"barrier_eV_per_cell": 2.05, "barrier_over_the_lowest_uniform_one": 0.85, "rows_of_oxygen_at_the_top": {"under a fifth of the way": 0, "on their way": 3, "over four fifths of the way": 5}}, "top": {"r²SCAN+rVV10": {"a_b_c_A": [5.223, 4.98, 5.034], "volume_per_cation_site_A3": 32.73, "by_element": {"Al": {"coordination": 5.9, "bond_A": 1.954, "bader_charge_e": 2.6}, "Hf": {"coordination": 6.7, "bond_A": 2.127, "bader_charge_e": 2.73}, "O": {"coordination": 3.3, "bond_A": 2.118, "bader_charge_e": -1.37}, "F": {"coordination": 2.1, "bond_A": 2.104, "bader_charge_e": -0.87}}, "mean_anion_shifts_from_fluorite_A": {"tetragonal_along_a": 0.31, "polar_along_c": 0.824, "antipolar_along_c": 0.81}}, "gap_eV": {"r²SCAN+rVV10": 4.91, "HSE06": 6.06}}}, "changes": {"from": "HfO2, stress-free", "the barrier to uniform reversal by the tetragonal structure, in meV per formula unit": {"r²SCAN+rVV10": -10.0, "r²SCAN": -12.3, "PBEsol": -7.9, "LDA": -4.9, "HSE06": -11.9, "methods_agree_on_the_sign": "yes"}, "the barrier to uniform reversal with the layers changing roles, in meV per formula unit": {"r²SCAN": -12.4, "HSE06": -13.7, "methods_agree_on_the_sign": "yes"}, "the barrier to uniform reversal across the cation planes, in meV per formula unit": {"r²SCAN+rVV10": -8.6, "r²SCAN": -8.2, "PBEsol": -9.6, "LDA": -10.3, "HSE06": -9.3, "methods_agree_on_the_sign": "yes"}, "the barrier on the lowest free path found, in meV per formula unit": {"methods_agree_on_the_sign": "too close to tell"}, "the polarisation that reverses by the tetragonal structure, in μC/cm²": {"PBEsol": -3.1, "methods_agree_on_the_sign": "yes"}, "the polarisation that reverses across the cation planes, in μC/cm²": {"r²SCAN+rVV10": 1.6, "r²SCAN": 2.0, "PBEsol": 1.8, "LDA": 1.5, "methods_agree_on_the_sign": "yes"}}, "r²SCAN+rVV10_structure_at_the_top_by_the_tetragonal_structure": {"cell_A": [[10.434, 0.0, 0.0], [0.0, 10.097, 0.0], [0.0, 0.0, 10.108]], "fractional_positions": {"Al": "0.0160 0.0133 0.0432", "Hf": "0.9880 0.0092 0.5366; 0.0063 0.2348 0.2789; 0.0074 0.2404 0.7929; 0.9956 0.4929 0.0308; 0.9903 0.4945 0.5251; 0.0010 0.7548 0.2699; 0.0134 0.7477 0.7767; 0.2633 0.9978 0.2708; 0.2650 0.9965 0.7702; 0.2506 0.2435 0.0303; 0.2413 0.2414 0.5317; 0.2447 0.4972 0.2806; 0.2477 0.4979 0.7827; 0.2388 0.7458 0.0272; 0.2345 0.7430 0.5224; 0.5019 0.9993 0.0193; 0.4971 0.9997 0.5191; 0.5025 0.2499 0.2738; 0.4951 0.2573 0.7659; 0.4890 0.5099 0.0224; 0.4899 0.5067 0.5183; 0.5079 0.7405 0.2755; 0.5039 0.7425 0.7637; 0.7584 0.0008 0.2735; 0.7482 0.0203 0.7760; 0.7280 0.2551 0.0127; 0.7384 0.2528 0.5188; 0.7621 0.5020 0.2743; 0.7626 0.5175 0.7737; 0.7401 0.7465 0.0325; 0.7557 0.7569 0.5303", "O": "0.1559 0.1290 0.1647; 0.1027 0.1165 0.4129; 0.1422 0.1204 0.6648; 0.0988 0.1134 0.9234; 0.0915 0.3693 0.1496; 0.1532 0.3663 0.3991; 0.0834 0.3651 0.6462; 0.1522 0.3629 0.8971; 0.1442 0.6262 0.1596; 0.0965 0.6210 0.4079; 0.1448 0.6233 0.6614; 0.1012 0.6167 0.9092; 0.0861 0.8711 0.1197; 0.1642 0.8561 0.3662; 0.0908 0.8636 0.6237; 0.1730 0.8504 0.8644; 0.4050 0.1357 0.1385; 0.3506 0.1354 0.3929; 0.3953 0.1289 0.6403; 0.3474 0.1372 0.8889; 0.3367 0.3937 0.1368; 0.4036 0.3861 0.3845; 0.3353 0.3805 0.6446; 0.4026 0.3881 0.8873; 0.3947 0.6450 0.1370; 0.3502 0.6346 0.3898; 0.3922 0.6334 0.6383; 0.3513 0.6360 0.8900; 0.3354 0.9011 0.1075; 0.4170 0.8924 0.3643; 0.3408 0.8877 0.6142; 0.4258 0.8964 0.8612; 0.6566 0.1103 0.1364; 0.6010 0.1138 0.3880; 0.6438 0.1188 0.6393; 0.5949 0.1283 0.8887; 0.5773 0.3551 0.1126; 0.6615 0.3522 0.3593; 0.5765 0.3547 0.6070; 0.6555 0.3697 0.8593; 0.6440 0.6068 0.1397; 0.6022 0.6044 0.3856; 0.6457 0.6203 0.6385; 0.6041 0.6242 0.8904; 0.5872 0.8585 0.1339; 0.6604 0.8599 0.3872; 0.5965 0.8677 0.6359; 0.6750 0.8825 0.8994; 0.9141 0.1009 0.1574; 0.8523 0.1301 0.4011; 0.8917 0.1425 0.6532; 0.8477 0.1461 0.8964; 0.8382 0.3750 0.1235; 0.9084 0.3845 0.3754; 0.8237 0.4023 0.6160; 0.9088 0.4023 0.8707; 0.8976 0.6163 0.1527; 0.8490 0.6313 0.4013; 0.9012 0.6345 0.6497; 0.8558 0.6579 0.8943; 0.8394 0.8559 0.1595; 0.9088 0.8824 0.4015; 0.8475 0.8871 0.6578", "F": "0.9365 0.9108 0.9055"}}, "run_times": ["tighter r²SCAN+rVV10 relaxations of the phases in our DFT code, 6 runs (96 atoms): 81 to 991 s each on 8 vCPUs (AMD EPYC, Intel Xeon).", "one route's r²SCAN+rVV10 relaxations and elastic bands in our DFT code, with starts and steps from PET-MAD, 4 runs (96 atoms): 1,992 to 2,872 s each on 8 vCPUs (Intel Xeon).", "a search for paths with PET-MAD, and its r²SCAN+rVV10 saddles in our DFT code, 2 runs (96 atoms): 1,085 to 1,801 s each on 16 vCPUs (AMD EPYC, Intel Xeon).", "r²SCAN+rVV10 single points in our DFT code, with a search for lower electronic states and Bader charges (96 atoms): 3,101 s on 8 vCPUs (Intel Xeon).", "the phases, bands and saddle relaxed again in r²SCAN, in our DFT code, with steps from PET-MAD (96 atoms): 5,064 s on 8 vCPUs (Intel Xeon).", "tighter r²SCAN relaxations of the phases in our DFT code (96 atoms): 541 s on 8 vCPUs (Intel Xeon).", "r²SCAN single points in our DFT code, with a search for lower electronic states (96 atoms): 1,606 s on 8 vCPUs (Intel Xeon).", "the phases, bands and saddle relaxed again in PBEsol, in our DFT code, with steps from PET-MAD (96 atoms): 3,237 s on 8 vCPUs (Intel Xeon).", "tighter PBEsol relaxations of the phases in our DFT code (96 atoms): 367 s on 8 vCPUs (Intel Xeon).", "PBEsol single points in our DFT code, with a search for lower electronic states (96 atoms): 253 s on 8 vCPUs (Intel Xeon).", "the phases, bands and saddle relaxed again in LDA, in our DFT code, with steps from PET-MAD (96 atoms): 4,313 s on 8 vCPUs (Intel Xeon).", "tighter LDA relaxations of the phases in our DFT code (96 atoms): 339 s on 8 vCPUs (Intel Xeon).", "LDA single points in our DFT code, with a search for lower electronic states (96 atoms): 229 s on 8 vCPUs (Intel Xeon).", "HSE06 single points in our DFT code, with a search for lower electronic states (96 atoms): 5,136 s on 16 vCPUs (Intel Xeon).", "r²SCAN+rVV10 single points in our DFT code, with a search for lower electronic states and Berry phases (96 atoms): 2,620 s on 16 vCPUs (Intel Xeon).", "r²SCAN single points in our DFT code, with a search for lower electronic states and Berry phases (96 atoms): 3,882 s on 8 vCPUs (Intel Xeon).", "PBEsol single points in our DFT code, with a search for lower electronic states and Berry phases (96 atoms): 610 s on 8 vCPUs (AMD EPYC).", "LDA single points in our DFT code, with a search for lower electronic states and Berry phases (96 atoms): 912 s on 8 vCPUs (AMD EPYC 9755).", "HSE06 single points in our DFT code, with a search for lower electronic states (96 atoms): 95 s on one H100."]}